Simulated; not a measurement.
{"formula": "BaCaCdSe3", "space_group": "Cmcm", "property": "relaxed structure and formation energy", "method": {"name": "r²SCAN+rVV10", "program": "dft"}, "notes": ["A learned potential took the relaxation's first steps, and DFT finished it. No distortion of lower symmetry was looked for, except any that an order of spins or orbitals brings, so the crystal may be unstable against one.", "The hull is built from a list of measured and predicted phases of these elements, in the same method. Most of those were relaxed by a learned potential and then loosely by DFT, which in a few left the potential's cell as it was.", "A label such as Se1 counts that element's sites, in the structure's order.", "The formation energy is relative to bcc Ba, fcc Ca, hcp Cd and trigonal Se.", "Our list of phases has no other structure of this formula, so none was compared.", "The gap in r²SCAN+rVV10 is typically 20 to 30% too narrow, by our tests."], "values": {"formation_energy_eV_per_atom": -1.795, "energy_above_hull_meV_per_atom": 40, "cohesive_energy_eV_per_atom": 4.11, "band_gap_eV": 2.33, "gap_is_direct": true, "least_direct_gap_eV": 2.33, "density_g_per_cm3": 5.14, "volume_Å3_per_atom": 28.35, "magnetic_order": "none", "dimensions_of_bonding": 3, "is_polar": false, "nearest_neighbours_Å": {"Cd–Se": 2.6, "Ca–Se": 2.97, "Ba–Se": 3.28}, "neighbours": {"Ba": "8 Se (2 at 3.28, 4 at 3.39 and 2 at 3.77 Å)", "Ca": "6 Se (2 at 2.97 and 4 at 3.01 Å) [CaSe₆ octahedron]", "Cd": "4 Se (2 at 2.60 and 2 at 2.67 Å) [CdSe₄ tetrahedron]", "Se1": "2 Cd at 2.67 Å (109° apart), 2 Ca at 2.97 Å and 2 Ba at 3.28 Å", "Se2": "1 Cd at 2.60 Å, 2 Ca at 3.01 Å and 3 Ba (2 at 3.39 and 1 at 3.77 Å)"}, "shortest_distances_of_other_pairs_Å": {"Ca–Cd": 3.52, "Ba–Cd": 3.82}, "lowest_mixture_of_other_formulas": [{"formula": "Ba2CdSe3", "space_group": "Pnma", "share_of_atoms": 0.5, "formation_energy_eV_per_atom": -1.869, "structure_is_from": "the Materials Project"}, {"formula": "CaSe", "space_group": "Fm-3m", "share_of_atoms": 0.333, "formation_energy_eV_per_atom": -2.337, "structure_is_from": "the Materials Project"}, {"formula": "CdSe", "space_group": "P6_3mc", "share_of_atoms": 0.167, "formation_energy_eV_per_atom": -0.726, "structure_is_from": "the Materials Project"}], "energy_above_that_mixture_meV_per_atom": 40}, "structure": {"cell": {"a": 4.349, "b": 14.299, "c": 10.944}, "sites": [["Ba", "4c", 0, 0.2478, 0.25], ["Ca", "4a", 0, 0, 0], ["Cd", "4c", 0, 0.5282, 0.25], ["Se", "4c", 0, 0.9198, 0.25], ["Se", "8f", 0, 0.3621, 0.5602]], "relaxed_in": "r²SCAN+rVV10", "before_relaxation": {"source": "a calculated one from the Open Quantum Materials Database", "space_group": "Cmcm", "cell": {"a": 4.374, "b": 14.496, "c": 11.122}, "sites": [["Ba", "4c", 0, 0.2444, 0.25], ["Ca", "4a", 0, 0, 0], ["Cd", "4c", 0, 0.5261, 0.25], ["Se", "4c", 0, 0.917, 0.25], ["Se", "8f", 0, 0.364, 0.5617]]}}, "notes_on_the_results": {"notes": ["Through its 8 Se, Ba shares faces with 2 Ba, edges with 4 Ba, 6 Ca and 3 Cd, and corners with 4 Ca and 4 Cd. Through its 6 Se, Ca shares edges with 6 Ba, 2 Ca and 4 Cd, and corners with 4 Ba and 2 Ca (Ca–Se–Ca 134°). Through its 4 Se, Cd shares edges with 3 Ba and 4 Ca, and corners with 4 Ba and 2 Cd (Cd–Se–Cd 109°).", "No moments survive from a start with parallel spins.", "The band gap is direct, at Γ."], "on_the_method": {"known_error": "On compounds with a large volume per atom in our tests, it missed measured formation enthalpies by 0.06 eV per atom and volumes by 1.7% on average. Its competing phases and elements may have used any of our builds. Put on one zero, their energies agreed within 0.13 meV per atom in nine of ten, but about one magnetic run in fifty ended in another state."}}, "run_times": {"relaxation_and_ground_state": ["The learned potential PET-MAD, first guess at the structure, which DFT may not use (12 atoms): 9 s on 4 vCPUs (AMD EPYC).", "r²SCAN+rVV10 single point, 2 runs (12 atoms): 33 s (108 k-points) and 36 s (48 k-points, spin-polarised) on 4 vCPUs (Intel Xeon).", "r²SCAN+rVV10 relaxation (12 atoms, 48 k-points, 6 steps): 18 s on 16 vCPUs (Intel Xeon).", "r²SCAN+rVV10 single point with band energies (12 atoms, 48 k-points, bands at 52 k-points): 9 s on 16 vCPUs (Intel Xeon).", "r²SCAN+rVV10 single point with band energies (12 atoms, 48 k-points, bands at 4 k-points): 24 s on 4 vCPUs (Intel Xeon).", "Together these used 14 vCPU-minutes."]}}